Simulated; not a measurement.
{"formula": "Mg2Ag6Sn", "space_group": "C2/m", "property": "Bader charges", "method": {"name": "r²SCAN, with Bader's analysis of the density", "program": "our DFT code", "known_error": "In our tests on over 100 crystals, our DFT code's and VASP's mean charges of an element differed by 0.01 e in the median, and by about 0.3 e at most, in perchlorates, where our DFT code's match a calculation with all the electrons."}, "notes": ["Sites are numbered by element in the order of the structure's list, and are given only where an element's atoms differ by 0.05 e or more.", "A Bader charge is not an oxidation state: in a salt it's usually smaller, and in an alloy it also counts how the atoms share the space.", "Our own script averages the atoms' charges, and gives any maximum of the density on a bond between two like atoms of a non-metal or metalloid to those atoms.", "Electrons between the atoms, as in an electride, count as an atom's unless the density has a maximum there.", "The values leave out spin–orbit coupling.", "The remaining notes are on the crystal's structure and ground state.", "r²SCAN puts grey tin, the reference for Sn, about 0.1 eV per atom too far below white tin, the metal (against the real difference in Mehl et al., arXiv:2010.07168). So a metal's formation energy can be about 0.1 eV too high for each Sn atom, as our fit to measured intermetallics also finds, with a wide scatter. That changes its energy above the hull only where elemental Sn is a competing phase."], "values": {"mean_charges_e": {"Mg": 1.58, "Ag": -0.46, "Sn": -0.4}, "charges_of_unlike_sites_e": {"Ag1": -0.41, "Ag2": -0.53, "Ag3": -0.43}, "mean_basin_volumes_Å3": {"Mg": 6.3, "Ag": 21.0, "Sn": 25.6}}, "structure": {"cell": {"a": 9.121, "b": 4.266, "c": 8.843, "beta": 107.62}, "sites": [["Mg", "4i", 0.3279, 0, 0.7626], ["Ag", "4i", 0.0008, 0, 0.3386], ["Ag", "4i", 0.3335, 0, 0.1181], ["Ag", "4i", 0.3347, 0, 0.4456], ["Sn", "2a", 0, 0, 0]], "relaxed_in": "r²SCAN", "starting_structure": "a calculated one from the Alexandria database"}, "ground_state": {"method": "r²SCAN", "program": "our DFT code", "energy_above_hull_meV_per_atom": 18, "magnetic_order": "none"}, "run_times": {"this_property": ["Our DFT code, r²SCAN single point with Bader charges (9 atoms, 576 k-points): 14 s on 16 vCPUs (AMD EPYC)."]}}